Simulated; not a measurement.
{"formula": "Li6O(AsO4)I", "space_group": "F-43m", "property": "relaxed structure and formation energy", "method": {"name": "r²SCAN", "program": "dft", "known_error": "On oxides and halides in our tests, it missed measured formation enthalpies by 0.07 eV per atom and volumes by 1% on average. Its competing phases and elements may have used any of our builds. Put on one zero, their energies agreed within 0.13 meV per atom in nine of ten, but about one magnetic run in fifty ended in another state."}, "notes": ["A learned potential took the relaxation's first steps, and DFT finished it. No distortion of lower symmetry was looked for, except any that an order of spins or orbitals brings, so the crystal may be unstable against one.", "The values with spin–orbit coupling rest on a further run, with no atom moved. All the others leave it out.", "The hull is built from a list of measured and predicted phases of these elements, in the same method. Most of those were relaxed by a learned potential and then loosely by DFT, which in a few left the potential's cell as it was.", "A label such as O1 counts that element's sites, in the structure's order.", "Our list of phases has no other structure of this formula, so none was compared.", "The gap in r²SCAN is typically 20 to 30% too narrow, by our tests."], "caution": "Some of these results are doubtful; see the notes after them.", "structure": {"cell": {"a": 8.552}, "sites": [["Li", "24f", 0.2325, 0, 0], ["As", "4c", 0.25, 0.25, 0.25], ["O", "4a", 0, 0, 0], ["O", "16e", 0.3643, 0.3643, 0.3643], ["I", "4d", 0.75, 0.75, 0.75]], "relaxed_in": "r²SCAN", "before_relaxation": {"source": "a calculated one, made by putting other elements into a structure from the Materials Project or the Crystallography Open Database and relaxing it with the learned potential PET-OMat", "space_group": "F-43m", "cell": {"a": 8.633}, "sites": [["Li", "24f", 0.2318, 0, 0], ["As", "4c", 0.25, 0.25, 0.25], ["O", "4a", 0, 0, 0], ["O", "16e", 0.3655, 0.3655, 0.3655], ["I", "4d", 0.75, 0.75, 0.75]]}}, "values": {"formation_energy_eV_per_atom": -1.933, "energy_above_hull_meV_per_atom": 23, "cohesive_energy_eV_per_atom": 4.07, "band_gap_eV": 4.4, "gap_is_direct": false, "least_direct_gap_eV": 4.44, "density_g_per_cm3": 3.44, "volume_Å3_per_atom": 12.03, "magnetic_order": "none", "formation_energy_with_spin_orbit_eV_per_atom": -1.93, "band_gap_with_spin_orbit_eV": 4.31, "least_direct_gap_with_spin_orbit_eV": 4.33, "dimensions_of_bonding": 3, "is_polar": false, "nearest_neighbours_Å": {"As–O": 1.69, "Li–O": 1.99, "Li–I": 3.03}, "neighbours": {"Li": "3 O at 1.99 Å, 4 Li at 2.81 Å and 2 I at 3.03 Å [LiO₃I₂ trigonal bipyramid]", "As": "4 O at 1.69 Å [AsO₄ tetrahedron]", "O1": "6 Li at 1.99 Å", "O2": "1 As at 1.69 Å and 3 Li at 1.99 Å", "I": "12 Li at 3.03 Å"}, "shortest_distances_of_other_pairs_Å": {"Li–As": 3.03}, "lowest_mixture_of_other_formulas": [{"formula": "Li3AsO4", "space_group": "Pmn2_1", "share_of_atoms": 0.615, "formation_energy_eV_per_atom": -2.087, "structure_is_from": "the Materials Project"}, {"formula": "Li2O", "space_group": "Fm-3m", "share_of_atoms": 0.231, "formation_energy_eV_per_atom": -1.982, "structure_is_from": "the Materials Project"}, {"formula": "LiI", "space_group": "P6_3mc", "share_of_atoms": 0.154, "formation_energy_eV_per_atom": -1.39, "structure_is_from": "the Materials Project"}], "energy_above_that_mixture_meV_per_atom": 23}, "notes_on_the_results": {"notes": ["Through its 3 O and 2 I, Li shares edges with 8 Li, and corners with 15 Li (Li–O/I–Li 90 to 180°) and 2 As. Through its 4 O, As shares corners with 12 Li.", "The formation energy is relative to bcc Li, black As (not its usual form), O₂ molecules and solid I₂.", "The competing phase LiI in space group P6_3mc has its ions in tetrahedra, and isn't the usual form, which is rock salt.", "No moments survive from a start with parallel spins.", "The band gap is indirect, from W to Γ. The least direct gap lies at Γ."]}, "run_times": {"relaxation_and_ground_state": ["The learned potential PET-MAD, first guess at the structure, which DFT may not use (13 atoms): 8 s on 4 vCPUs (AMD EPYC).", "r²SCAN single point, 3 runs (13 atoms): from 7 s (4×4×4 k-mesh) to 11 s (4×4×4 k-mesh, spin-polarised) on 4 vCPUs (Intel Xeon), summing to 26 s.", "r²SCAN relaxation (13 atoms, 4×4×4 k-mesh, 5 steps): 10 s on 4 vCPUs (Intel Xeon).", "r²SCAN single point with band energies, 2 runs (13 atoms, 4×4×4 k-mesh): 7 s (bands at 15 k-points) and 12 s (bands at 33 k-points) on 4 vCPUs (Intel Xeon).", "r²SCAN+SOC single point with band energies (13 atoms, 4×4×4 k-mesh, bands at 8 k-points): 18 s on 4 vCPUs (Intel Xeon).", "Together these used 5.4 vCPU-minutes."]}}